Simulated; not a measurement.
{"formula": "ThMn2Si2", "space_group": "I4/mmm", "property": "optical response and colour of a metal", "method": {"name": "r²SCAN", "program": "dft", "known_error": "In our tests on 21 metals, its reflectance near 633 nm missed the measured one by 4 percentage points in the median, but by 19 to 28 in copper, TiN and AuAl₂, and in an earlier test by 38 in VN."}, "notes": ["The spectrum is that of independent particles, without local fields or spin–orbit coupling. The free electrons' damping isn't calculated, but taken as 0.1 eV. The transitions between bands are smeared by 0.1 eV, and their lifetimes, which would smooth peaks and dips, are left out.", "A reflectance is a flat surface's at normal incidence, and the colour is that of its mirror reflection in daylight. They and ε are means over polarisations. The film is free-standing and has that mean ε, and the sunlight is AM1.5G. The sphere is far smaller than the wavelength, and a value for a range is a mean over photon energy.", "These are the figures of the magnetic order that is given, and can change much with that order. The plasma energy and colour can be far off if the moments are false.", "The lowest plasmon is taken as the first energy at which ε₁ rises through zero with an ε₂ under 2, or under 5 if that zero is sharp. The strongest peak of energy loss can lie far higher. Over 8 eV ε₁ often grazes zero, so the plasmon can be many eV wide, and another zero could have counted. Its energy hasn't been tested against measurement.", "The remaining notes are on the crystal's structure and ground state.", "r²SCAN can give a metal moments that are too large, or that the real one lacks, and can choose the wrong order.", "r²SCAN's large moments on Mn made several metals' volumes over 5% too large in our tests."], "caution": "The crystal's structure or ground state is in some doubt; see the notes after the results.", "values": {"unscreened_plasma_energy_of_free_electrons_eV": 2.4, "least_unscreened_plasma_energy_over_polarisations_eV": 2.12, "polarisation_of_plasmon_and_onset": "along c", "lowest_plasmon_eV": 15.98, "interband_onset_eV": null, "reflectance_percent": {"450 nm": 48, "550 nm": 50, "633 nm": 55, "650 nm": 55}, "permittivity_at_633_nm": {"ε1": 3.0, "ε2": 25}, "interband_ε2": {"0.5 eV": 43, "0.75 eV": 37, "1 eV": 23, "1.25 eV": 23, "1.5 eV": 25, "2 eV": 23, "3 eV": 13, "5 eV": 11}, "colour_CIELAB": {"L*": 77, "a*": 3, "b*": 3, "C*": 5}, "sunlight_absorbed_by_an_opaque_piece_percent": 48, "daylight_through_a_10_nm_film_percent": 24, "width_of_hyperbolic_range_eV": 0.0, "absorption_of_a_small_sphere_in_water_um2_per_um3": {"400 to 700 nm": 14, "700 to 1350 nm": 4.4}, "mean_interband_ε2_from_800_to_2500_nm": 29}, "structure": {"cell": {"a": 4.065, "c": 10.685}, "sites": [["Th", "2a", 0, 0, 0], ["Mn", "4d", 0, 0.5, 0.25], ["Si", "4e", 0, 0, 0.3836]], "relaxed_in": "r²SCAN", "starting_structure": "a measured one from the Crystallography Open Database"}, "ground_state": {"method": "r²SCAN", "program": "dft", "energy_above_hull_meV_per_atom": 0, "magnetic_order": "antiferromagnetic"}, "notes_on_the_results": {"notes": ["The free electrons' plasma energy is 2.40 eV (2.1 across c and 2.9 along c). The plasmon is given for light polarised along c, where the crystal conducts best. That polarisation's ε₁ first rises through zero at 0.51 eV, but with an ε₂ of 46 that is too damped to count as a plasmon. The lowest zero that is sharp, or has little loss, is the plasmon at 15.98 eV.", "Up to 8 eV, the mean ε₂ of the transitions between bands has local peaks of 26 at 1.7 eV and 11 at 4.8 eV. For light polarised along c, the ε₂ of the transitions between bands is already over 1 at 0.3 eV, the lowest energy that is looked at, so no onset is given. A clear window, in which it stays under 1 just above the plasmon, is looked for only where the plasmon lies under 5 eV.", "At 633 nm, depending on the polarisation, it reflects 53% across c and 59% along c, a contrast of 6 points.", "The absorption of a small sphere of it in water has no strong, clear peak between 0.5 and 5 eV, but rises to 46 μm² per μm³ by 5 eV. The sphere's plasmon needs ε₁ near −3.5 and a small ε₂.", "From 3.41 eV to 5.11 eV, ε₁ is negative for one polarisation and positive for another, and that is the widest of several such stretches. But to count as hyperbolic it has to be larger in size than ε₂ in both, and no such range is 0.05 eV wide. Within that stretch it comes nearest at 4.80 eV, where ε is 3.3 + 13i across c and −2.2 + 8.9i along c.", "The remaining notes are on the crystal's structure and ground state.", "Its volume ends 6% larger than in the measured structure from which it began, which is beyond the usual error."]}, "run_times": {"this_property": ["r²SCAN single point with independent-particle optics (10 atoms, 588 k-points, 97 empty bands, spin-polarised): 8.2 min on 16 vCPUs (AMD EPYC)."]}}